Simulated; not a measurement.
{"formula": "Tl2Ag2NpSe4", "space_group": "C2/m", "property": "Mössbauer parameters", "of": {"nucleus": "237Np"}, "method": {"name": "r²SCAN+rVV10", "program": "dft", "known_error": "In our tests its isomer shifts missed 6 measured ones by 6 mm/s on average, of a range of 92."}, "notes": ["The parameters are for atoms at rest. They are calculated with harder PAW data than usual. Velocities are for the γ ray of 59.54 keV. The coupling is eQVzz, for the ground level's tabulated quadrupole moment Q of +3886 mb (Stone, IAEA, INDC(NDS)-0833, 2021).", "The isomer shift is against NpAl₂, from the density at the nucleus by a straight line that is fitted to the measured shifts of 6 sites. So few sites, of which only one is in a metal, make the known error itself unsure. The one of Np(VI) was missed by 16 mm/s when it was left out of the fit. We haven't compared this nucleus's calculated couplings with measured ones.", "Spin–orbit coupling is left out, which can move the gradients at and beside Tl and Np. In our tests it moved some heavy elements' by next to nothing, and Bi's in Bi₂Se₃ by over half.", "The gradients are those of the magnetic state, whose order, uneven filling of the orbitals or slight distortion can give a site a gradient or an asymmetry that the structure's symmetry forbids.", "The remaining notes are on the crystal's structure and ground state.", "A partly filled 5f shell has several states in r²SCAN, and a calculation can end in one that is up to 0.1 eV per atom above the lowest, with another gap and another ranking of the magnetic orders.", "The ground state's moments on neptunium are the spins alone, without the orbital moments that spin–orbit coupling brings. The real moments on neptunium, and their order, may be quite different, or they may vanish.", "r²SCAN puts the filled 5f levels of neptunium too high and the empty ones too low, so the real gap may be much wider than r²SCAN's.", "With spin–orbit coupling a gap in r²SCAN+rVV10 is usually too narrow, so it needn't be nearer the real one than the gap without.", "r²SCAN+rVV10 can choose the wrong magnetic order, or give one to a crystal that really has none."], "caution": "The crystal's structure or ground state is in some doubt; see the notes after the results.", "structure": {"cell": {"a": 15.279, "b": 4.206, "c": 7.862, "beta": 111.26}, "sites": [["Tl", "4i", 0.1358, 0, 0.5747], ["Ag", "4i", 0.3177, 0, 0.0173], ["Np", "2a", 0, 0, 0], ["Se", "4i", 0.1964, 0, 0.2058], ["Se", "4i", 0.4925, 0, 0.2425]], "relaxed_in": "r²SCAN+rVV10", "starting_structure": "a calculated one from the Alexandria database"}, "values": {"sites": {"Np": {"isomer_shift_mm_per_s": 3, "quadrupole_coupling_mm_per_s": null}}}, "ground_state": {"method": "r²SCAN+rVV10", "program": "dft", "energy_above_hull_meV_per_atom": 0, "magnetic_order": "antiferromagnetic"}, "notes_on_the_results": {"notes": ["At Np the calculation gives a quadrupole coupling eQVzz of +23.98 mm/s, from Vzz = +12.3 at 58° to its shortest bond (to Se) and η = 0.12, with Vzz in 10²¹ V/m².", "No quadrupole coupling is given as a value, since the f shell may be partly filled, and this calculation can't be relied on for which of its orbitals are filled.", "No hyperfine field is given, since at Np it usually comes mostly from the 5f electrons' orbital moment, which needs spin–orbit coupling.", "The remaining notes are on the crystal's structure and ground state.", "The ground state's band edges weren't searched for again with spin–orbit coupling, so its gap with that may be too wide."]}, "run_times": {"this_property": ["r²SCAN+rVV10 single point with electric field gradients, with its SCF unconverged (18 atoms, 100 k-points, spin-polarised, 800 eV cutoff): 51 min on 16 vCPUs (AMD EPYC).", "r²SCAN+rVV10 single point with electric field gradients (18 atoms, 100 k-points, spin-polarised, 800 eV cutoff): 26 min on 32 vCPUs (Intel Xeon).", "Together these used 28 vCPU-hours."]}}